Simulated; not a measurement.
{"formula": "HfO2", "space_group": "Pbca", "property": "point defect", "of": {"defect": "interstitial O"}, "method": {"name": "HSE06 supercell at one k-point, with the atoms relaxed from where r²SCAN left them after a search in PBEsol, and corrected for its size, with r²SCAN's changes of energy in a larger supercell of 192 atoms", "program": "VASP 6.6.1, with our DFT code for the band gap and the permittivities, and pydefect 0.10.1 for the correction", "known_error": "This sort of defect wasn't checked systematically, but donors' levels deeper than 0.1 eV were 0.3 eV from measured ones on average, and anion vacancies' 0.5 eV; those tests had no larger supercell and no relaxation in the hybrid."}, "notes": ["Charges from +2 to −2 were calculated, in a supercell of 96 atoms whose images lie 10.5 Å apart. There, at one mean-value k-point, away from Γ, VASP relaxed 25 defect structures with PBEsol, and then, with r²SCAN, the best at each charge that the defect held. A relaxation stops, often at its first step in the second functional, once it is predicted to gain under 4 meV more in the first or 8 meV in the second, and that gain is counted. One that runs out of steps may have up to 50 meV left. The size correction (after Kumagai and Oba) uses a static permittivity of 19 to 23 by axis.", "Each charge's spin was chosen in PBEsol, at a k-point that splits degenerate levels, so a higher one may be the true one. Only its likeliest places were calculated, so a lower one may have been missed. Only the nearest neighbours are listed, so longer bonds may be left out.", "The remaining notes are on the crystal's structure and ground state.", "The measured crystal that matches it was made under high pressure, and may be only metastable at normal pressure.", "A real form can lie above another if it is made at high pressure or temperature. DFT can also misrank two forms, as r²SCAN puts rutile above anatase, and hcp Co above bcc.", "The gap in r²SCAN is typically 20 to 30% too narrow, by our tests."], "caution": "Some of these results are doubtful; see the notes after them.", "structure": {"cell": {"a": 5.063, "b": 10.012, "c": 5.23}, "sites": [["Hf", "8c", 0.2453, 0.1155, 0.0351], ["O", "8c", 0.0023, 0.0229, 0.7385], ["O", "8c", 0.1275, 0.7102, 0.3742]], "relaxed_in": "r²SCAN", "starting_structure": "a measured one from the Crystallography Open Database"}, "values": {"host_band_gap_eV": 5.97, "stable_charges": [2, 0, -2], "further_charges_may_be_stable": true, "transition_levels": [{"charges": "+2/0", "above_valence_band_eV": 0.95, "below_conduction_band_eV": 5.02}, {"charges": "0/-2", "above_valence_band_eV": 2.55, "below_conduction_band_eV": 3.42}]}, "ground_state": {"method": "r²SCAN", "program": "our DFT code", "energy_above_hull_meV_per_atom": 15, "magnetic_order": "none"}, "notes_on_the_results": {"notes": ["VASP then relaxed the perfect cell and five of the defect's structures in HSE06, on the same lattice. The perfect cell's atoms moved by up to 0.01 Å, which gained 0.01 eV, and the defect's structures were given the same moves beforehand. The valence-band top is the perfect cell's highest level, moved by r²SCAN's step from its k-point to the true top, and the gap of 6.0 eV is HSE06's by our DFT code. These values leave out spin–orbit coupling, which hardly changes the ground state's gap.", "With r²SCAN, VASP also relaxed the states that are stable or nearly so in a larger supercell, of 192 atoms whose images lie 14.2 Å apart, and corrected them likewise. That changed their energies by +0.08 eV at +2, 0.00 eV at +1, −0.03 eV at 0, −0.08 eV at −1 and −0.07 eV at −2. HSE06 wasn't run in that cell, and its energies at those charges are given the same changes.", "As the Fermi level rises through the gap, the defect's charge goes from +2 to 0, then −2. (+2/0) lies 0.95 eV above the valence-band top and 5.02 eV below the conduction-band bottom. It takes more than one electron at once, but there the charge +1 lies 0.07 eV higher, so near that a negative U isn't shown. (0/−2) lies 2.55 eV above the valence-band top and 3.42 eV below the conduction-band bottom. It takes more than one electron at once (negative U), and there the charge −1 lies 0.53 eV higher.", "Counting from the valence-band top, the study from r²SCAN's energies, in the same gap, has (+2/+1) at 0.70 eV; (+1/0) at 0.95 eV; (0/−2) at 2.41 eV.", "At a charge of −2, it has 3 Hf at 2.05 Å and 5 O at 2.21 to 2.45 Å, and one O atom has moved 1.0 Å away from it. At a charge of 0, it has 1 O at 1.42 Å, and one O atom has moved 0.7 Å away from it. At a charge of +2, it has 1 O at 1.44 Å, and one O atom has moved 1.2 Å away from it.", "The defect's own relaxation in HSE06 gained 0.08 eV at +2, 0.08 eV at +1, 0.07 eV at 0, 0.02 eV at −1 and 0.01 eV at −2.", "The following capture's numbers are only for information, and aren't settled, since one of its two states isn't counted as stable. At a charge of +2 the defect can capture an electron from the conduction-band bottom, which frees 4.95 eV. The atoms then rearrange, by 28.5 amu^½ Å in mass-weighted distance, and give 4.29 eV to phonons, so the emission peaks at 0.66 eV. Of that relaxation, 0.26 eV is the correction for the cell's size, mostly for the ions' polarisation beyond it. The motion and its forces are only those within the cell. An atom moves by 1.5 Å or more, so that distance is too long if a like site lies nearer. By the forces that set off that motion, the phonons' mean energy is 67 meV, and so the Huang–Rhys factor is 64. That makes the band 1.26 eV wide at half its height in the cold, and 1.36 eV at 300 K. The two states' parabolas cross 0.03 eV up, which is the classical barrier to capture without light. Any error in HSE06's gap passes into these energies. This capture is at the level (+2/+1), 1.02 eV above the valence-band top and 4.95 eV below the conduction-band bottom. That isn't among the levels above, since the state at a charge of +1 misses being stable by 0.07 eV where it comes nearest. In that state, with one unpaired electron and 82% of the atoms' spin on two O, it has 1 O at 1.31 Å.", "HSE06 often makes so wide a gap too narrow, by a few tenths of an eV or, in the widest, by over 2 eV, so levels may lie further from one edge or both than is given, and one just inside the true gap may be missed.", "The remaining notes are on the crystal's structure and ground state.", "The crystal lies 15 meV per atom above another structure of this formula, a measured one (COD 1528988) in space group P2_1/c."]}, "run_times": {"this_property": ["Our DFT code, r²SCAN single point (24 atoms, 48 k-points): 27 s on 4 vCPUs (AMD EPYC 7R43).", "Our DFT code, HSE06 single point with band energies (24 atoms, 18 k-points, bands at 8 k-points): 4.3 min on 16 vCPUs (Intel Xeon).", "Our DFT code, r²SCAN single point with band energies (24 atoms, 64 k-points, bands at 4 k-points): 20 s on 4 vCPUs (AMD EPYC).", "Our DFT code, r²SCAN DFPT Γ-point phonons, permittivity and Born charges with their ground state (24 atoms, 48 k-points, further k-points of its own for the field's response): 2.5 min on 4 vCPUs (AMD EPYC 9R05).", "pydefect, finite-size charge corrections, 31 runs: 2 to 3 s each on 4 vCPUs, summing to 86 s.", "Its runs, timed or not, include those on the perfect crystal, and the semilocal search for the defect's structures."]}}